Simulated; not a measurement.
{"fragment": "CHCHCCHCHO", "formula": "C5H4O", "face": "Cu(111)", "about": "Part of a network of reactions for the thermal atomic layer deposition of Cu on itself. The slab was cut from the crystal at rev-vdW-DF2's lattice (a = 3.608 Å), and is 6.2 Å thick, with its lowest 50% of atoms held. In rev-vdW-DF2's tests of this slab with Cl, CO and an adatom, a finer k-mesh than the energies' moved an energy of adsorption by up to 0.02 eV (1.4%), a wider cell (where the site was the same) by 0.03 eV (2.2%), and more held layers by 0.04 eV (3.0%), where the percentages are of those energies' mean size.", "method": "Plane-wave PAW DFT. rev-vdW-DF2 made the structures and vibrations, from starts that learned potentials proposed, and r²SCAN+rVV10, optB88-vdW and RPBE are single points on those structures. optB88-vdW is close kin to rev-vdW-DF2, so their agreement shows little, and RPBE has no dispersion, so it binds large fragments too weakly. A star marks what is adsorbed. Each fragment is alone in its cell on a clean face, where a film that grows is crowded and rough. Energies are electronic, with no zero-point energy unless they say so. The slab is Cu64, with its lowest 32 atoms held, in a cell of 0.90 nm² by 22.5 Å, with a dipole correction. Its k-mesh is 2×2 shifted for structures and 4×4 shifted for energies, which are extrapolated from a Gaussian smearing of 0.2 eV. Each energy had a search for lower electronic states. rev-vdW-DF2's also tested for a magnet, and the other methods have spin only where it found one. Free molecules and solids were relaxed in rev-vdW-DF2 too, in cells and meshes of their own, and each method has one cutoff for them and the slab. Atoms count as bonded within 1.22 times the sum of their covalent radii plus 0.1 Å, and hollows of different stacking aren't told apart. Wavenumbers are with the slab held still, so by the reduced mass the stretch of a bond to one of its atoms is too low, by up to about half where that atom is much the lighter.", "search": "The learned potential PET-MAD relaxed 112 starts, which were made by docking it at random sites. It then tried 96 changes to the lowest. Another learned potential relaxed 144 more starts. DFT relaxed 5 of the proposed structures.", "known_errors": ["Against 9 binding energies of H, O and small molecules on Ru, Rh and Ir, derived from measurements, the mean absolute error was 0.33 eV (29% of the mean size) in rev-vdW-DF2, 0.49 (43%) in r²SCAN+rVV10, 0.33 (29%) in optB88-vdW and 0.29 (25%) in RPBE. In rev-vdW-DF2, all of them were too strong. RPBE's error is mostly that of NH₃ and two alkanes, which it binds too weakly or not at all. In rev-vdW-DF2, 7 differences between them of over 0.2 eV (0.61 on average) were 25% off, and 100% had the right sign. So rev-vdW-DF2 missed our pass mark (0.2 eV and 25%, with differences under 50% off and 85% right in sign). Trends between faces are barely tested. No measured case had a halogen, a precursor or a large ligand, or was on Mo or a compound.", "A random 75 early fragments were searched again, about three times as hard and from another seed. In rev-vdW-DF2 that found a state over 0.1 eV lower (3% of a mean formation energy) in 6 of them, by at most 0.8 eV. The larger ones among them had had about 50 to 65 starts on PET-MAD, where later ones have 112."], "first_starts_that_became_something_else_on_PET-MAD": {"CHCCCHCHO* + H*": 3, "cyclo[C(CHCHO)CHCH]*": 2, "cyclo[CCHCHOCHCH]*": 1, "cyclo[CCHCH(O)CHCH]*": 1}, "formation_energy_eV": {"reaction": "5 CH4(g) + H2O(g) → CHCHCCHCHO* + 9 H2(g)", "rev-vdW-DF2": 7.3, "r²SCAN+rVV10": 7.59, "optB88-vdW": 7.24, "RPBE": 9.31, "range": "2.07 eV, 26% of their mean size (0.35 eV without RPBE)", "signs": "agree"}, "in_rev-vdW-DF2": {"bonded": "C to 3 Cu; C to 1 Cu (×2); C to 2 Cu; O to 1 Cu", "bonds_to_the_slab_Å": {"C1–Cu(s)": [1.97, 2.17, 2.23], "C3–Cu(s)": [2.18], "C5–Cu(s)": [1.97, 2.24], "C6–Cu(s)": [2.27], "O10–Cu(s)": [1.98]}, "own_bonds_Å": {"C1–C3": 1.41, "C3–C5": 1.44, "C5–C6": 1.43, "C6–C8": 1.42, "C8–O10": 1.27}, "bader_charge_e": -1.12, "bader_charges_e": {"C1": -0.38, "C3": -0.08, "C5": -0.29, "C6": -0.12, "C8": 0.78, "O10": -1.12}, "work_function_eV": {"clean": 5.02, "with_it": 4.5}, "d_band_centre_of_the_bonded_atoms_when_clean_eV": -2.44, "largest_move_of_a_slab_atom_Å": 0.15, "wavenumbers_cm-1": "78 99 138 193 221 272 286 310 362 411 457 554 721 749 813 902 924 999 1056 1168 1202 1233 1322 1354 1403 1471 2904 2904 2945 2991", "poses_and_their_eV_above_it_on_the_structures_mesh": [["C to 3 Cu; C to 1 Cu (×2); C to 2 Cu; O to 1 Cu", 0.0], ["C to 3 Cu (×2); C to 1 Cu (×2); O to 1 Cu", 0.0], ["C to 3 Cu (×2); C to 1 Cu (×2); O to 1 Cu", 0.07], ["C to 3 Cu; C to 1 Cu; C to 2 Cu; O to 3 Cu", 0.16]], "structure_Å": "C1 0.00 0.00 1.52; H2 0.85 0.36 2.12; C3 -1.24 0.35 2.09; H4 -1.22 0.99 2.99; C5 -2.53 -0.09 1.63; C6 -3.64 0.49 2.33; H7 -3.43 1.32 3.02; C8 -4.93 -0.07 2.53; H9 -5.55 0.42 3.30; O10 -5.44 -1.10 1.96; Cu(s) 0.10 -1.32 0.07; Cu(s) -1.18 1.05 0.03; Cu(s) 1.34 0.94 0.01; Cu(s) -2.54 -1.32 0.10; Cu(s) -3.78 1.00 0.13; Cu(s) -5.08 -1.35 0.03"}, "run_times": ["a search for a fragment's poses with the learned potential PET-MAD (74 atoms): 931 s on 16 vCPUs (Intel Xeon).", "relaxations with a learned potential, and not DFT (74 atoms): 33 s on one shared H100.", "rev-vdW-DF2 relaxation of a slab, 6 runs (64 to 74 atoms): 33 to 331 s each on 16 vCPUs (AMD EPYC, Intel Xeon).", "rev-vdW-DF2 single point on a slab, with a search for lower electronic states, 3 runs (64 to 74 atoms): 61 to 524 s each on 16 vCPUs (AMD EPYC, Intel Xeon).", "r²SCAN+rVV10 single point on a slab, with a search for lower electronic states, 2 runs (64 to 74 atoms): 156 to 707 s each on 16 vCPUs (AMD EPYC, Intel Xeon).", "optB88-vdW single point on a slab, with a search for lower electronic states, 2 runs (64 to 74 atoms): 51 to 73 s each on 16 vCPUs (AMD EPYC).", "RPBE single point on a slab, with a search for lower electronic states, 2 runs (64 to 74 atoms): 42 to 53 s each on 16 vCPUs (AMD EPYC).", "rev-vdW-DF2 force constants of an adsorbate by finite differences in the DFT code, 2 runs (74 atoms): 420 to 421 s each on 16 vCPUs (AMD EPYC)."]}